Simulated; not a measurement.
{"formula": "Pa3Sb4", "space_group": "I-43d", "property": "surface energy and work function", "of": {"face": "(2 1 1)", "terminations": ["half a plane of Sb, with Sb at 0.59 Å and Pa at 1.06 Å beneath it as cut", "half a plane of Sb, with Sb at 0.09 Å and Pa at 1.28 Å beneath it as cut"]}, "method": {"name": "r²SCAN+rVV10 on a slab", "program": "dft", "known_error": "In our r²SCAN tests on four faces of Fe and Ni, work functions were 0.25 to 1.0 eV too low, and Fe's mean surface energy matched measurement; other magnets' are untested."}, "notes": ["The slab was started in the crystal's magnetic order, and no other was tried at the face.", "Its f electrons can settle in other orbitals than the crystal's, which isn't checked directly. In our tests that moved a metal's surface energy by about 0.1 J/m², and made an oxide's far too high.", "The surface stress is rough: in our test on one face of a metal, it went from 0.8 to 1.9 N/m with the mesh and the thickness.", "The moments are sizes, for each element's outermost atoms, however deep those lie. Each is within a sphere whose radius is about 0.4 of its atom's shortest bond, so a change in that bond at the face changes the value by that alone.", "The cut leaves half of one plane on each side, and a face that ends in a whole plane can have very different values.", "The cut breaks 19.5 Pa–Sb (3.13 to 3.21 Å) bonds per nm², for the two new faces together.", "The slab's two sides differ, so its energy and stress are their means, and any pair of numbers is in the order of the terminations.", "The slab is bare and stoichiometric. A learned potential (PET-OMat) chose its cut and starting positions, from which r²SCAN+rVV10 relaxed it, with its middle held. A reconstruction may have been missed, and no other thickness was tried.", "The values leave out spin–orbit coupling.", "The remaining notes are on the crystal's structure and ground state.", "Few compounds of Pa have been made, so a missing competing phase is likelier than usual.", "A partly filled 5f shell has several states in r²SCAN, and a calculation can end in one that is up to 0.1 eV per atom above the lowest, with another gap and another ranking of the magnetic orders. In our tests, r²SCAN's volumes for metals with moments on uranium, plutonium or americium ran from 6% too small to 15% too large.", "The ground state's moments on protactinium are the spins alone, without the orbital moments that spin–orbit coupling brings. The real moments on protactinium, and their order, may be quite different, and in many such metals they vanish.", "DFT can miss strong correlation in the 5f bands of protactinium, so the real states at the Fermi level may be quite different.", "r²SCAN+rVV10 can give a metal moments that are too large, or that the real one lacks, and can choose the wrong order."], "caution": "The crystal's structure or ground state is in some doubt; see the notes after the results.", "values": {"mean_surface_energy_J_per_m2": 1.21, "work_function_eV": [4.32, 4.63], "mean_tensile_surface_stress_averaged_over_directions_N_per_m": 1.0, "outer_atoms_move_out_from_slab_middle_A": [{"Sb": -0.09}, {"Sb": -0.01}], "moment_within_spheres_of_topmost_atoms_μB": [{"Pa": 0.98}, {"Pa": 0.66}], "their_moment_within_spheres_in_the_crystal_μB": [{"Pa": 0.85}, {"Pa": 0.85}]}, "structure": {"cell": {"a": 9.157}, "sites": [["Pa", "12a", 0.375, 0, 0.25], ["Sb", "16c", 0.0793, 0.0793, 0.0793]], "relaxed_in": "r²SCAN+rVV10", "starting_structure": "a calculated one from the Materials Project", "slab": {"atoms": 42, "thickness_A": 11.2, "surface_cell": {"a": 7.93, "b": 12.95, "gamma": 90.0}}}, "ground_state": {"method": "r²SCAN+rVV10", "program": "dft", "energy_above_hull_meV_per_atom": 0, "magnetic_order": "ferromagnetic"}, "notes_on_the_results": {"notes": ["Another cut of this face gives 1.17 J/m², as the mean of its two sides.", "The remaining notes are on the crystal's structure and ground state.", "Spin–orbit coupling takes the ground state's density of states at the Fermi level from 1.41 to 1.78 per eV per atom. So large a change may come from a sharp peak, and is then unreliable."]}, "run_times": {"this_property": ["The learned potential PET-OMat, first guess at the structure, which DFT may not use (14 atoms): 8 s on 4 vCPUs (AMD EPYC).", "The learned potential PET-OMat, screening and relaxations of candidate slabs, 4 runs: from 34 s (at most 96 atoms, 1 face) to 1.7 min (at most 96 atoms, 7 faces) on 16 vCPUs, summing to 4.7 min.", "r²SCAN+rVV10 relaxation in a fixed cell, 5 runs (spin-polarised, cell with vacuum): from 4.3 min (28 atoms, 25 k-points, 7 steps) to 9.0 min (42 atoms, 15 k-points, 6 steps) on 16 vCPUs, summing to 31 min.", "r²SCAN+rVV10 relaxation in a fixed cell, 2 runs (spin-polarised, cell with vacuum): 10 min (84 atoms, 8 k-points, 8 steps) and 21 min (56 atoms, 15 k-points, 10 steps) on 32 vCPUs.", "r²SCAN+rVV10 relaxation in a fixed cell (42 atoms, 16 k-points, spin-polarised, cell with vacuum, 6 steps): 27 s on one H100 GPU.", "r²SCAN+rVV10 single point, 3 runs (spin-polarised): from 16 s (14 atoms, 540 k-points) to 23 s (42 atoms, 35 k-points, cell with vacuum) on one H100 GPU, summing to 55 s.", "r²SCAN+rVV10 single point, 8 runs (spin-polarised): from 3.6 min (28 atoms, 49 k-points, cell with vacuum) to 14 min (42 atoms, 36 k-points, cell with vacuum) on 16 vCPUs, summing to 64 min.", "r²SCAN+rVV10 single point, 2 runs (spin-polarised, cell with vacuum): 6.4 min (84 atoms, 18 k-points) and 12 min (56 atoms, 28 k-points) on 32 vCPUs (Intel Xeon).", "Together these used 53 vCPU-hours and 82 s of an H100.", "These runs were for 8 cuts of its faces together."]}}